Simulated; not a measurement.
{"formula": "PdSbSe", "space_group": "P2_13", "property": "surface energy and work function", "of": {"face": "(2 1 0)", "termination": "2 Sb, with 2 Pd at 0.36 Å beneath it as cut"}, "method": {"name": "r²SCAN on a slab", "program": "dft", "known_error": "In our r²SCAN tests, work functions were 0.2 eV too low on average and up to 0.7 (37 faces of 16 crystals), and five elements' mean surface energies within 21% of measurement; compounds' are untested."}, "notes": ["The surface stress is rough: in our test on one face of a metal, it went from 0.8 to 1.9 N/m with the mesh and the thickness.", "The cut breaks 6.6 Pd–Se (2.66 Å), 4.4 Pd–Sb (2.66 Å) and 2.2 Sb–Se (2.65 Å) bonds per nm², for the two new faces together.", "The slab is bare and stoichiometric. A learned potential (PET-OMat) chose its cut and starting positions, from which r²SCAN relaxed it. A reconstruction may have been missed, and no other thickness was tried.", "The values leave out spin–orbit coupling."], "values": {"surface_energy_J_per_m2": 0.71, "work_function_eV": 4.86, "tensile_surface_stress_averaged_over_directions_N_per_m": 1.1, "outer_atoms_move_out_from_slab_middle_A": {"Sb": {"least": -0.22, "greatest": -0.12}}}, "structure": {"cell": {"a": 6.389}, "sites": [["Pd", "4a", 0.2515, 0.2515, 0.2515], ["Sb", "4a", 0.6283, 0.6283, 0.6283], ["Se", "4a", 0.8675, 0.8675, 0.8675]], "relaxed_in": "r²SCAN", "starting_structure": "a measured one from the Crystallography Open Database", "slab": {"atoms": 48, "thickness_A": 11.4, "surface_cell": {"a": 6.39, "b": 14.29, "gamma": 90.0}}}, "ground_state": {"method": "r²SCAN", "program": "dft", "energy_above_hull_meV_per_atom": 0, "magnetic_order": "none"}, "run_times": {"this_property": ["The learned potential PET-OMat, first guess at the structure, which DFT may not use (12 atoms): 10 s on 4 vCPUs (Intel Xeon).", "The learned potential PET-OMat, screening and relaxations of candidate slabs, 3 runs (at most 112 atoms): from 48 s (1 face) to 2.8 min (8 faces) on 16 vCPUs (Intel Xeon), summing to 4.6 min.", "r²SCAN relaxation in a fixed cell (24 atoms, 36 k-points, cell with vacuum, 5 steps): 2.1 min on 4 vCPUs (AMD EPYC).", "r²SCAN relaxation in a fixed cell, 3 runs (cell with vacuum): from 1.9 min (36 atoms, 24 k-points, 6 steps) to 2.6 min (36 atoms, 24 k-points, 7 steps) on 16 vCPUs (Intel Xeon), summing to 7.0 min.", "r²SCAN single point, 2 runs: 56 s (12 atoms, 891 k-points) and 3.4 min (24 atoms, 81 k-points, cell with vacuum) on 4 vCPUs.", "r²SCAN single point, 5 runs: from 51 s (12 atoms, 828 k-points) to 2.8 min (48 atoms, 36 k-points, cell with vacuum) on 16 vCPUs (Intel Xeon), summing to 7.6 min.", "Together these used 5.6 vCPU-hours.", "These runs were for 4 cuts of its faces together."]}}